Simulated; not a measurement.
{"formula": "Sc3CrO6", "space_group": "R-3", "property": "a calculation that gave no result", "of": {"calculation": "magnetocrystalline anisotropy", "settings": {"functional": "r2SCAN", "self-consistent": false}}, "method": {"name": "magnetocrystalline anisotropy, for the crystal as relaxed in r²SCAN+U (U = 1 eV on Cr)", "program": "dft"}, "notes": ["The remaining notes are on the crystal's structure and ground state.", "In our tests on oxides, the gap in r²SCAN with a U missed measured ones by 0.5 eV on average, and was about as often too wide as too narrow.", "r²SCAN+U can choose the wrong magnetic order, or give one to a crystal that really has none."], "caution": "The crystal's structure or ground state is in some doubt; see the notes after the results.", "structure": {"cell": {"a": 8.773, "c": 10.225}, "sites": [["Sc", "18f", 0.0426, 0.2673, 0.2051], ["Cr", "3a", 0, 0, 0], ["Cr", "3b", 0, 0, 0.5], ["O", "18f", 0.0247, 0.2087, 0.4009], ["O", "18f", 0.0274, 0.1867, 0.8784]], "relaxed_in": "r²SCAN+U (U = 1 eV on Cr)", "starting_structure": "a calculated one from the Alexandria database"}, "ground_state": {"method": "r²SCAN+U", "program": "dft", "energy_above_hull_meV_per_atom": 0, "magnetic_order": "ferromagnetic", "kind_of_order_is_decided_in_this_method": false}, "notes_on_the_results": {"notes": ["The anisotropy is not settled, since the spins' response to spin–orbit coupling comes out unstable in second variation. Self-consistent runs, which don't need that response, weren't made. An unstable response may be the method's fault, or the calculated collinear order may be no minimum.", "The remaining notes are on the crystal's structure and ground state.", "The magnetic order is undecided, since the lowest states are too close to rank with confidence.", "The gap depends on the order: in r²SCAN+U and on the same k-points, another state, with opposed spins and no net moment, has a gap that is 0.24 eV wider."]}, "run_times": {"this_calculation": ["r²SCAN single point with force-theorem magnetic anisotropy, stopped by an error, 3 runs (20 atoms, 54 k-points, spin-polarised): 21 to 35 s each on 16 vCPUs (AMD EPYC), summing to 79 s.", "r²SCAN single point (20 atoms, 54 k-points, spin-polarised): 36 s on 4 vCPUs (AMD EPYC).", "pymatgen, Ewald sums of magnetic dipoles: 1 s on 4 vCPUs (AMD EPYC).", "Together these used 24 vCPU-minutes."]}}